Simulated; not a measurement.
{"formula": "Ca2PtAu3Al4", "space_group": "P-4m2", "property": "plasma frequency and Fermi velocity", "method": {"name": "r²SCAN", "program": "The DFT code and BoltzTraP2 26.3.1", "known_error": "In our tests on 28 metals, its plasma frequencies missed the measured ones by 13% in the median and were mostly too high, most of all in the magnets Fe and FeSn, at 1.7 and 2.6 times the measured."}, "notes": ["BoltzTraP2 interpolated the bands from 660 irreducible k-points. The sums over the Fermi surface are at 300 K, without spin–orbit coupling. The plasma frequency is Drude's, unscreened. All electrons are taken to have one mean free path λ, which isn't calculated. Correlations that make electrons heavier are left out."], "values": {"plasma_frequency_eV": 5.05, "rms_fermi_velocity_1e5_m_per_s": 6.68, "resistivity_times_mean_free_path_1e-16_ohm_m2": 13.6, "lowest_plasma_frequency_eV": 3.26, "highest_plasma_frequency_eV": 5.74, "resistivity_times_mean_free_path_along_best_axis_1e-16_ohm_m2": 10.6, "resistivity_times_mean_free_path_along_worst_axis_1e-16_ohm_m2": 31.2}, "structure": {"cell": {"a": 4.34, "c": 10.49}, "sites": [["Ca", "2g", 0, 0.5, 0.2449], ["Pt", "1a", 0, 0, 0], ["Au", "1b", 0.5, 0.5, 0], ["Au", "2g", 0, 0.5, 0.6367], ["Al", "1c", 0.5, 0.5, 0.5], ["Al", "1d", 0, 0, 0.5], ["Al", "2g", 0, 0.5, 0.8775]], "relaxed_in": "r²SCAN", "starting_structure": "a calculated one from the Alexandria database"}, "ground_state": {"method": "r²SCAN", "program": "dft", "energy_above_hull_meV_per_atom": 47, "magnetic_order": "none"}, "notes_on_the_results": {"notes": ["The plasma frequency is 5.74 eV in the ab plane and 3.26 along c, with a root mean square of 5.05. On their own k-mesh, these sums have 0.43 states per eV and atom at the Fermi level.", "The resistivity times λ is 10.6 × 10⁻¹⁶ Ω m² in the ab plane and 31.2 along c, with a harmonic mean of 13.6."]}, "run_times": {"this_property": ["r²SCAN single point with band energies (10 atoms, 256 k-points, bands at 50 k-points): 24 s on 4 vCPUs (AMD EPYC).", "r²SCAN single point with band energies, 6 runs (10 atoms, 256 k-points): from 13 s (bands at 115 k-points) to 27 s (bands at 660 k-points) on 16 vCPUs (AMD EPYC), summing to 1.9 min.", "BoltzTraP2, band interpolation and Boltzmann transport, 4 runs (10 atoms, 8 bands): from 6 s (50 irreducible k-points) to 8 s (252 irreducible k-points) on 4 vCPUs (AMD EPYC), summing to 27 s.", "Together these used 33 vCPU-minutes."]}}